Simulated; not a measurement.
{"material": "amorphous Al₆₂Y₂₁Hf₁₇ oxide", "nominal_atomic_percent": {"Al": 23.98, "Hf": 6.58, "O": 61.32, "Y": 8.12}, "how_its_cells_were_made": "The learned potential PET-MAD-S 1.6 cooled 6 melts of about 100 atoms (starting temperature 3200 to 4000 K) at 70 to 87 K/ps, with its pressure corrected to DFT's, to 45% of their starting temperature, and then to 300 K in a few ps. VASP, in r²SCAN+rVV10 without spin, then relaxed each glass's atoms and volume at 0 K. Springs kept the hot anions from pairing. So fast a quench leaves more disorder than a real glass has, and the composition may really crystallise or unmix.", "cell": "Number 6 of 6. One cell's values scatter about the glass's.", "atoms_in_the_cell": {"Al": 24, "Hf": 7, "O": 62, "Y": 8}, "structure": {"method": "A learned potential's quench, last relaxed in r²SCAN+rVV10 by our DFT code.", "cubic_cell_side_angstrom": 10.576, "positions_angstrom": {"Al": [[4.43, 8.26, 2.02], [5.18, 0.91, 9.36], [6.67, 4.85, 1.5], [6.04, 10.21, 3.84], [9.69, 2.89, 9.23], [7.39, 7.86, 2.65], [7.58, 3.64, 7.14], [6.59, 7.78, 5.71], [9.51, 7.7, 6.43], [10.24, 6.05, 0.28], [0.52, 2.96, 4.03], [4.54, 3.36, 1.65], [5.05, 6.67, 10.13], [9.46, 3.74, 1.34], [1.95, 8.77, 0.33], [5.09, 5.87, 3.97], [3.59, 1.18, 7.21], [10.35, 4.98, 6.44], [0.61, 2.1, 6.98], [3.77, 0.45, 1.68], [2.51, 5.66, 1.22], [6.42, 9.54, 0.01], [7.12, 1.52, 5.0], [2.32, 5.08, 4.55]], "Hf": [[0.12, 7.12, 3.13], [8.43, 0.23, 7.82], [0.91, 1.23, 1.25], [9.61, 9.21, 0.54], [7.25, 1.65, 1.32], [2.59, 2.91, 9.61], [4.15, 8.46, 8.0]], "O": [[10.19, 9.31, 6.43], [6.47, 4.64, 8.03], [8.19, 2.39, 8.2], [9.37, 9.52, 9.04], [7.26, 0.91, 3.25], [0.72, 7.87, 1.23], [1.35, 5.77, 10.44], [0.47, 1.63, 5.24], [4.23, 6.46, 8.55], [9.97, 5.43, 1.93], [2.92, 0.08, 5.91], [5.62, 8.3, 9.58], [2.16, 0.75, 2.72], [7.87, 10.25, 0.71], [6.47, 5.8, 0.0], [2.46, 8.12, 6.91], [9.5, 6.87, 4.82], [1.4, 5.55, 5.96], [6.39, 6.13, 5.15], [4.35, 7.39, 3.52], [6.72, 0.12, 8.94], [5.18, 4.68, 2.64], [8.34, 0.53, 5.79], [7.18, 6.16, 2.67], [4.1, 10.45, 8.37], [3.99, 2.57, 6.23], [10.22, 1.1, 8.06], [6.15, 8.51, 1.54], [5.62, 0.66, 5.18], [3.35, 9.34, 1.11], [8.58, 5.0, 6.7], [5.42, 0.44, 0.5], [4.47, 9.92, 3.14], [3.87, 6.81, 0.89], [9.07, 8.26, 2.46], [1.03, 8.64, 4.03], [9.36, 4.58, 10.11], [0.05, 3.63, 7.63], [10.12, 4.16, 4.79], [7.13, 3.17, 5.48], [2.29, 8.31, 9.29], [10.23, 6.59, 7.62], [4.58, 1.88, 2.51], [4.45, 2.35, 8.75], [2.9, 1.36, 0.36], [0.67, 2.63, 10.19], [2.71, 4.36, 8.32], [3.93, 5.28, 5.14], [1.93, 5.93, 2.95], [0.03, 2.77, 2.36], [6.95, 8.72, 4.19], [7.91, 3.66, 2.26], [7.81, 7.85, 6.97], [2.01, 1.56, 7.94], [3.18, 4.06, 0.79], [0.85, 10.14, 10.5], [8.89, 2.22, 0.33], [6.02, 3.18, 0.7], [10.13, 0.03, 2.11], [9.1, 7.29, 10.38], [2.19, 3.41, 4.05], [5.06, 8.42, 6.25]], "Y": [[3.5, 1.61, 4.39], [1.82, 6.31, 8.2], [8.13, 4.95, 4.35], [7.99, 6.17, 8.72], [10.13, 10.3, 4.35], [0.99, 9.84, 8.12], [4.53, 4.43, 7.16], [3.07, 8.73, 4.92]]}}, "density": {"method": "The volume that VASP's r²SCAN+rVV10 gave after the learned potential's quench.", "known_error": "It was 4% from the measured density (root mean square) in 45 oxide glasses and dense films.", "g_per_cm3": 5.05}, "thermal_conductivity": {"method": "Calculated by the harmonic theory of Allen and Feldman, in r²SCAN+rVV10 without spin, by our plane-wave PAW DFT code. That relaxed the cell's atoms again at its volume, to 0.003 eV/Å, and found its force constants by perturbation theory, at 500 eV and Γ. They were interpolated to 4×4×4 wavevectors, with the long-ranged forces of the Born charges. A mode's diffusivity sums its couplings to the others by the heat flux, and we gave that sum's delta function a Gaussian's standard deviation of 1.3 meV, which is four spacings of the lower half of the modes. The modes have Bose–Einstein statistics, and the structure is frozen at every temperature. Anharmonicity, the long free paths of sound waves, any electrons' heat and a film's interfaces are left out.", "known_error": "It usually reads low, and it failed its check on films. For about 55 bulk oxide glasses at room temperature, it gave a median 0.8 of the measured value, and 0.65 to 1.1 for eight in ten. About a quarter of those were measured as diffusivities, which we multiplied by our own heat capacities. For 19 oxide and nitride films the median was 0.8 too, but that range was 0.5 to 1.6, and it predicted the changes between one laboratory's films no better than assuming none. In–Zn and In–Ga–Zn oxides read 0.45 to 0.75, and no oxide of Hf or Zr could be checked. Other temperatures are nearly unchecked, and the cold values can be much lower still, as Si₃N₄'s was at 100 K.", "at_300_k_w_per_m_k": 0.985, "along_x_y_and_z_at_300_k_w_per_m_k": [0.96, 1.0, 0.992], "by_temperature_w_per_m_k": {"100 K": 0.422, "150 K": 0.627, "200 K": 0.784, "250 K": 0.9, "300 K": 0.985, "400 K": 1.1, "500 K": 1.16, "600 K": 1.2}}, "dielectric_response": {"method": "Perturbation theory in r²SCAN+rVV10 by our DFT code, on a shifted 2×2×2 mesh, with the ions' part from the harmonic modes at Γ. One soft mode can dominate that part in a cell.", "known_error": "These weren't themselves checked against measurements. In 356 oxide cells both constants were a median 2% above those of a method in VASP, whose static constant erred by about 25% against measured oxides. That one was 1.6 to 1.8 times too high for five of nine films with much La or Zr, and only 0.4 to 0.6 of the four highest measured constants, those of Nb₂O₅, SrTa₂O₆, LaLuO₃ and a bismuth borate.", "electronic_dielectric_constant": 3.39, "static_dielectric_constant": 13.2, "mean_born_charges_e": {"Al": 2.8, "Hf": 4.64, "O": -2.1, "Y": 3.78}}, "run_times": ["r²SCAN+rVV10 relaxation, perturbation theory with a field and Allen–Feldman sums in our DFT code (101 atoms): 445 s on 16 vCPUs (AMD EPYC)."]}